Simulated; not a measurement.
{"formula": "Zn4B6O12S", "space_group": "I-43m", "property": "lattice thermal conductivity", "of": {"temperature_K": 600}, "method": {"name": "the phonons' Boltzmann equation with three-phonon, four-phonon and isotope scattering, and wave-like tunnelling between branches, on forces from r²SCAN", "program": "The DFT code, phono3py 4.13 and FourPhonon 1.3, with our own scripts for the force constants and the isotopes' scattering", "known_error": "In our test of r²SCAN near 300 K on 44 crystals that are bonded in three dimensions, it lay typically 13% above single crystals' measured values and 50% above polycrystals', and one in ten was off by a factor of 2. Our tests used an earlier version of our scripts."}, "notes": ["The crystal is taken as perfectly ordered, and any mixing of its elements on one kind of site, as in a solid solution, would usually lower the conductivity, and greatly if their masses differ widely.", "The conductivity is a mean over directions, for the perfect lattice as it is at 0 K, whether or not that survives to this temperature.", "The force constants were fitted to the forces in 48 randomly displaced supercells, with Born charges found by perturbation theory with r²SCAN.", "The strongest bonds set the cubic forces' share, which says little of a loosely held atom.", "The carriers' medians are weighted by the heat that each mode carries, and that of the free path needn't be the product of the other two. These medians follow whichever modes still carry the heat, so more scattering can raise them.", "Branches are counted from the lowest at each wavevector.", "The phonons' mesh has 343 wavevectors, and a listed mode's share of the heat is that of all its equivalent wavevectors together. The modes nearest Γ also stand for the longer waves that the mesh misses, so their shares, and those of the lowest frequencies, depend on the mesh.", "Tunnelling between branches is in the conductivity, and is left out of the shares of the heat and of the medians.", "The grains' walls are taken to scatter every phonon.", "Wavevectors q are in the reciprocal axes of the conventional cell.", "The remaining notes are on the crystal's structure and ground state.", "The gap in r²SCAN is typically 20 to 30% too narrow, by our tests."], "values": {"conductivity_W_per_m_K": 12, "isotopically_pure_conductivity_W_per_m_K": 12, "conductivity_in_100_nm_grains_W_per_m_K": 5.8, "frequency_below_which_heat_is_carried_in_100_nm_grains_cm-1": {"50%": 91, "90%": 641}, "percent_of_heat_by_the_lowest_three_branches_in_100_nm_grains": 64, "lattice_thermal_diffusivity_mm2_per_s": 3.4, "isochoric_heat_capacity_MJ_per_m3_K": 3.58, "heat_carriers": {"median_free_path_nm": null, "median_speed_km_per_s": 4.2, "median_lifetime_ps": null, "percent_of_heat_capacity_that_carries_half_the_heat": null}, "frequency_below_which_heat_is_carried_cm-1": {"50%": 67, "90%": 382}, "percent_of_heat_by_frequency_cm-1": {"0 to 100": 78, "100 to 200": 9, "200 to 300": 2, "300 to 400": 1, "400 to 500": 2, "500 to 600": 2, "600 to 700": 3, "over 700": 3}, "percent_of_heat_by_branch": {"1": 40, "2": 25, "3": 19, "4": 0, "5": 1, "6": 1, "7 to 69": 15}, "modes_that_carry_the_most_heat": [{"branch": 1, "at": "q = (1/7, 1/7, 0)", "equivalent_wavevectors": 12, "frequency_cm-1": 38, "speed_km_per_s": 4.2, "lifetime_ps": null, "percent_of_heat": null}, {"branch": 3, "at": "q = (1/7, 1/7, 0)", "equivalent_wavevectors": 12, "frequency_cm-1": 76, "speed_km_per_s": 8.2, "lifetime_ps": null, "percent_of_heat": null}, {"branch": 2, "at": "q = (1/7, 1/7, 0)", "equivalent_wavevectors": 12, "frequency_cm-1": 42, "speed_km_per_s": 4.6, "lifetime_ps": null, "percent_of_heat": null}, {"branch": 1, "at": "q = (2/7, 1/7, 1/7)", "equivalent_wavevectors": 24, "frequency_cm-1": 66, "speed_km_per_s": 3.8, "lifetime_ps": null, "percent_of_heat": null}, {"branch": 2, "at": "q = (2/7, 1/7, 1/7)", "equivalent_wavevectors": 24, "frequency_cm-1": 68, "speed_km_per_s": 3.9, "lifetime_ps": null, "percent_of_heat": null}, {"branch": 3, "at": "q = (2/7, 0, 0)", "equivalent_wavevectors": 6, "frequency_cm-1": 102, "speed_km_per_s": 7.2, "lifetime_ps": null, "percent_of_heat": null}, {"branch": 1, "at": "q = (2/7, 0, 0)", "equivalent_wavevectors": 6, "frequency_cm-1": 59, "speed_km_per_s": 4.3, "lifetime_ps": null, "percent_of_heat": null}, {"branch": 2, "at": "q = (2/7, 0, 0)", "equivalent_wavevectors": 6, "frequency_cm-1": 59, "speed_km_per_s": 4.3, "lifetime_ps": null, "percent_of_heat": null}], "heat_capacity_weighted_anharmonic_linewidth_percent_of_frequency": 2.2, "cubic_forces_at_classical_thermal_displacements_percent_of_harmonic": 17, "four_phonon_percent_of_heat_carrying_phonons_scattering": 9, "tunnelling_percent_of_conductivity": 7}, "structure": {"cell": {"a": 7.622}, "sites": [["Zn", "8c", 0.1711, 0.1711, 0.1711], ["B", "12d", 0.25, 0.5, 0], ["O", "24g", 0.1429, 0.1429, 0.425], ["S", "2a", 0, 0, 0]], "relaxed_in": "r²SCAN", "starting_structure": "a measured one from the Crystallography Open Database"}, "ground_state": {"method": "r²SCAN", "program": "dft", "energy_above_hull_meV_per_atom": 0, "magnetic_order": "none"}, "notes_on_the_results": {"notes": ["The isotopes' scattering is by Tamura's formula, with each atom's density of modes from our own sum over 14,492 wavevectors, in place of phono3py's widths. The Boltzmann equation's time includes two further solutions that were made as checks.", "The conductivity may not be converged, since in the relaxation-time approximation it changes by 13% between a coarser mesh of phonons and this one.", "In a piezoelectric crystal single modes' lifetimes are sensitive to the dynamical quadrupoles, which are left out. So the listed modes have no lifetimes or shares of the heat, and only the speed is given for the carriers.", "The conductivity would be 10% higher without four-phonon scattering, and unchanged in the relaxation-time approximation.", "Our own correction for the longest sound waves, which phono3py's mesh samples poorly, gives 22% of the conductivity.", "Tunnelling isn't calculated again for the mean values without four-phonon scattering, with one isotope of each element and in grains, but is held at 0.89 W/(m K).", "By the fitted force constants, the lowest optical mode at Γ is 144 cm⁻¹, with 81% of its kinetic energy on Zn and 16% on O; and the lowest mode of the waves that double the cell, at N, is 102 cm⁻¹, with 63% of its kinetic energy on Zn, 17% on O and 16% on S.", "A separate calculation of its harmonic spectrum, by frozen waves, found no imaginary mode at its own wavevectors."]}, "run_times": {"this_property": ["Drawing of randomly displaced supercells: 3 s on 4 vCPUs (AMD EPYC).", "r²SCAN single point, 44 runs: from 8 s (92 atoms, 4 k-points) to 26 s (115 atoms, 9 k-points) on 16 vCPUs (AMD EPYC), summing to 8.5 min.", "r²SCAN single point, 8 runs: from 15 s to 18 s (both of those: 69 atoms, 4 k-points) on 4 vCPUs (AMD EPYC), summing to 2.2 min.", "r²SCAN DFPT permittivity and Born charges with their ground state (23 atoms, 4×4×4 k-mesh, further k-points of its own for the field's response): 9 s on 16 vCPUs (AMD EPYC).", "phono3py and FourPhonon, phonon Boltzmann transport with three-phonon scattering and randomly sampled four-phonon processes, after a fit of force constants to given forces (23 atoms, 343 three-phonon q-points): 2.5 min on 16 vCPUs (AMD EPYC).", "Together these used 3.1 vCPU-hours."]}}